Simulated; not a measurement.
{"formula": "KLi2BN2", "space_group": "I4/mmm", "property": "band gap", "method": {"name": "HSE06, without phonons or spin–orbit coupling, but for the values that name the coupling", "program": "dft", "known_error": "In our tests on crystals other than halides to which it gave 4 to 6 eV, HSE06 missed 14 measured band gaps by 0.4 eV on average, nearly always too narrow, and 28 edges of absorption by as much, either way."}, "notes": ["Coordinates of k are in the reciprocal axes of the conventional cell."], "structure": {"cell": {"a": 3.917, "c": 9.125}, "sites": [["K", "2a", 0, 0, 0], ["Li", "4d", 0, 0.5, 0.25], ["B", "2b", 0, 0, 0.5], ["N", "4e", 0, 0, 0.3532]], "relaxed_in": "r²SCAN", "starting_structure": "a calculated one, made by putting other elements into a structure from the Materials Project or the Crystallography Open Database and relaxing it with the learned potential PET-OMat"}, "values": {"band_gap_eV": 4.43, "gap_type": "indirect", "valence_top_at": "zone-boundary point k = (0, 0, 1)", "conduction_bottom_at": "Γ", "least_direct_gap_eV": 4.96, "least_direct_gap_at": "zone-boundary point k = (0, 0, 1)", "band_gap_with_spin_orbit_eV": 4.43}, "ground_state": {"method": "r²SCAN", "program": "dft", "energy_above_hull_meV_per_atom": 0, "band_gap_eV": 3.8, "magnetic_order": "none"}, "notes_on_the_results": {"notes": ["Spin–orbit coupling doesn't change the gap in r²SCAN on this structure, and so is taken not to change HSE06's."]}, "run_times": {"this_property": ["HSE06 single point with band energies (6 atoms, 75 k-points, bands at 3 k-points): 4 s on 16 vCPUs (AMD EPYC).", "r²SCAN+SOC single point with band energies (6 atoms, 128 k-points, with a search for the band edges over many further k-points): 5 s on 16 vCPUs (Intel Xeon).", "Together these used 2.4 vCPU-minutes.", "Of these, the runs added for a study of the band edges with spin–orbit coupling (methods run: r²SCAN+SOC) used 80 vCPU-seconds.", "A calculation may also rest on runs that weren't added for it."]}}